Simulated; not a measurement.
{"formula": "SnSe2", "space_group": "P-3m1", "property": "point defect", "of": {"defect": "Ga on Sn's site"}, "method": {"name": "HSE06 supercell at one k-point, with the atoms held where r²SCAN+rVV10 left them after a search in PBEsol, and corrected for its size", "program": "VASP 6.6.1, with our DFT code for the band gap and the permittivities, and pydefect 0.10.1 for the correction", "known_error": "Only two deep acceptors' levels were checked, which were 0.06 and 0.13 eV deeper than measured; it binds localised holes less deeply than our study in r²SCAN, by up to 2 eV in the widest gaps."}, "notes": ["Charges from +1 to −1 were calculated, in a supercell of 54 atoms whose images lie 11.5 Å apart. There, at one mean-value k-point, away from Γ, VASP relaxed seven defect structures with PBEsol, and then, with r²SCAN+rVV10, the best at each charge that the defect held. A relaxation stops, often at its first step in the second functional, once it is predicted to gain under 4 meV more in the first or 8 meV in the second, and that gain is counted. One that runs out of steps may have up to 50 meV left. The size correction (after Kumagai and Oba) uses a static permittivity of 8 to 21 by axis.", "This Ga has no valence electron left to give once the defect's charge is −1, so at +1 the further holes are on the host's atoms, some of which may have formed a new bond. Only the nearest neighbours are listed, so longer bonds may be left out."], "caution": "The crystal's structure or ground state is in some doubt; see the notes after the results.", "values": {"host_band_gap_eV": 1.3, "stable_charges": [1, -1], "further_charges_may_be_stable": true, "transition_levels": [{"charges": "+1/-1", "above_valence_band_eV": 0.5, "below_conduction_band_eV": 0.81}]}, "structure": {"cell": {"a": 3.825, "c": 6.232}, "sites": [["Sn", "1a", 0, 0, 0], ["Se", "2d", "1/3", "2/3", 0.2529]], "relaxed_in": "r²SCAN+rVV10", "starting_structure": "a measured one from the Crystallography Open Database"}, "ground_state": {"method": "r²SCAN+rVV10", "program": "our DFT code", "energy_above_hull_meV_per_atom": 0, "magnetic_order": "none"}, "notes_on_the_results": {"notes": ["VASP then ran HSE06 on four of the defect's structures and on the perfect cell, with the atoms held. Those are the states that were stable in r²SCAN or might become so, and the hybrid hasn't tested any other charge. The valence-band top is the perfect cell's highest level, moved by r²SCAN's step from its k-point to the true top, and the gap of 1.3 eV is HSE06's by our DFT code. These values leave out spin–orbit coupling, which narrows the ground state's gap by 0.03 eV.", "As the Fermi level rises through the gap, the defect's charge goes from +1 to −1. (+1/−1) lies 0.50 eV above the valence-band top and 0.81 eV below the conduction-band bottom. It takes more than one electron at once, but there the charge 0 lies 0.08 eV higher, so near that a negative U isn't shown.", "Counting from the valence-band top, the study from r²SCAN+rVV10's energies, in the same gap, has (+1/0) unsettled at 0.25 eV; (0/−1) at 0.52 eV. That study's energy at a charge of 0 isn't plain r²SCAN's, whose self-interaction tends to spread a carrier. The trapped hole's energy is taken from its orbital, as calculated in the same structure without that carrier.", "At a charge of −1, it has 6 Se at 2.61 to 2.66 Å, where Sn had 6 Se at 2.71 Å. At a charge of +1, it has 6 Se at 2.52 to 2.72 Å, where Sn had 6 Se at 2.71 Å, and lies 0.3 Å off the site, and 2 Se atoms have moved 0.7 to 0.8 Å off their sites.", "With self-interaction taken out, the study in r²SCAN traps a hole 0.52 eV from the valence-band top, at a charge of 0. Methods can differ by half an eV or more on such a carrier, even on one structure.", "The remaining notes are on the crystal's structure and ground state.", "At its size, the gap in r²SCAN+rVV10 is typically 20 to 40% too narrow, by our tests, and can be under half the real one."]}, "run_times": {"this_property": ["Our DFT code, r²SCAN single point, 2 runs (3 atoms): 4 s (144 k-points) and 5 s (576 k-points) on 4 vCPUs (AMD EPYC).", "Our DFT code, r²SCAN single point with band energies, 4 runs (3 atoms): from 4 s (320 k-points, bands at 36 k-points) to 6 s (320 k-points, bands at 192 k-points) on 4 vCPUs (AMD EPYC), summing to 19 s.", "Our DFT code, HSE06 single point with band energies (3 atoms, 240 k-points, bands at 5 k-points): 42 s on 16 vCPUs (AMD EPYC).", "Our DFT code, r²SCAN DFPT Γ-point phonons, permittivity and Born charges with their ground state (3 atoms, 320 k-points, 320-point k-mesh for the density and further k-points of its own for the field's response): 48 s on 4 vCPUs (AMD EPYC).", "pydefect, finite-size charge corrections, 14 runs: 2 to 4 s each on 4 vCPUs, summing to 34 s.", "Its runs, timed or not, include those on the perfect crystal, and the semilocal search for the defect's structures."]}}